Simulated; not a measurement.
{"formula": "TiSb3(PO4)6", "space_group": "R3", "property": "relaxed structure and formation energy", "method": {"name": "r²SCAN+U (U = 1.4 eV on Ti)", "program": "dft", "known_error": "On oxides and halides with a U in our tests, it missed measured formation enthalpies by 0.03 eV per atom and volumes by 1% on average. Its competing phases and elements may have used any of our builds. Put on one zero, their energies agreed within 0.13 meV per atom in nine of ten, but about one magnetic run in fifty ended in another state."}, "notes": ["DFT took every step of the relaxation. No distortion of lower symmetry was looked for, except any that an order of spins or orbitals brings, so the crystal may be unstable against one.", "The values with spin–orbit coupling rest on a further run, with no atom moved and the spins started along c. All the others leave it out.", "The hull is built from a list of measured and predicted phases of these elements, in the same method. Most of those were relaxed by a learned potential and then loosely by DFT, which in a few left the potential's cell as it was.", "The energies of the metals with a U, and of O₂, F₂ and Cl₂, each have a shift that is fitted to measured formation enthalpies.", "A label such as Sb1 counts that element's sites, in the structure's order.", "The formation energy is relative to Ti's fitted energy, rhombohedral Sb, black P (measured enthalpies usually start from red P or else from white P, which lies higher) and O₂'s fitted energy.", "Our list of phases has no other structure of this formula, so none was compared.", "The relaxed crystal is itself among the listed phases, one from the Materials Project.", "Its gap is called direct or indirect in the zone of the magnetic cell, which is twice as large as the crystal's primitive cell and folds its bands.", "r²SCAN+U can choose the wrong magnetic order, or give one to a crystal that really has none."], "caution": "Some of these results are doubtful; see the notes after them.", "values": {"formation_energy_eV_per_atom": -2.27, "energy_above_hull_meV_per_atom": 20, "band_gap_eV": 0.47, "gap_is_direct": false, "least_direct_gap_eV": 0.62, "density_g_per_cm3": 3.56, "volume_Å3_per_atom": 13.47, "magnetic_order": "antiferromagnetic", "kind_of_order_is_decided_in_this_method": false, "net_moment_μB_per_formula_unit": 0.0, "formation_energy_with_spin_orbit_eV_per_atom": -2.266, "band_gap_with_spin_orbit_eV": 0.47, "dimensions_of_bonding": 3, "is_polar": true, "nearest_neighbours_Å": {"P–O": 1.51, "Ti–O": 1.92, "Sb–O": 1.94}, "neighbours": {"Ti": "6 O (3 at 1.92 and 3 at 1.98 Å) [TiO₆ octahedron, angles 87 to 97°]", "Sb1 and Sb2": "6 O at 1.94 to 1.98 Å [SbO₆ octahedron]", "Sb3": "6 O at 2.08 Å [SbO₆ octahedron, angles 81 to 104°]", "P1 and P2": "4 O at 1.51 to 1.56 Å", "O1, O3, O4, O5, O6 and O8": "1 P at 1.51 to 1.56 Å and 1 Sb at 1.94 to 2.08 Å (P–O–Sb 133 to 150°)", "O2 and O7": "1 P at 1.51 to 1.52 Å and 1 Ti at 1.92 to 1.98 Å (P–O–Ti 145 to 157°)"}, "lowest_mixture_of_other_formulas": [{"formula": "TiSb(PO4)3", "space_group": "R3c", "share_of_atoms": 0.5, "formation_energy_eV_per_atom": -2.468, "structure_is_from": "the Materials Project"}, {"formula": "SbP2O7", "space_group": "Pna2_1", "share_of_atoms": 0.294, "formation_energy_eV_per_atom": -2.16, "structure_is_from": "the Materials Project"}, {"formula": "SbO(PO4)", "space_group": "C2/c", "share_of_atoms": 0.206, "formation_energy_eV_per_atom": -2.045, "structure_is_from": "the Materials Project"}], "energy_above_that_mixture_meV_per_atom": 20, "lower_form_from_a_second_start": {"space_group": "P1", "cell": {"a": 8.324, "b": 8.327, "c": 8.877, "alpha": 62.24, "beta": 62.24, "gamma": 60.11}, "sites": [["Ti", "1a", 0, 0, 0], ["Sb", "1a", 0.2076, 0.2104, 0.3729], ["Sb", "1a", 0.507, 0.5103, 0.474], ["Sb", "1a", 0.7127, 0.7191, 0.8524], ["P", "1a", 0.1033, 0.8254, 0.6732], ["P", "1a", 0.3188, 0.6038, 0.1748], ["P", "1a", 0.398, 0.106, 0.6747], ["P", "1a", 0.6017, 0.9024, 0.1761], ["P", "1a", 0.8224, 0.4007, 0.6732], ["P", "1a", 0.8975, 0.3233, 0.1745], ["O", "1a", 0.0175, 0.3873, 0.518], ["O", "1a", 0.0355, 0.3526, 0.2229], ["O", "1a", 0.0598, 0.852, 0.8448], ["O", "1a", 0.0736, 0.0217, 0.5203], ["O", "1a", 0.1223, 0.7339, 0.1553], ["O", "1a", 0.2506, 0.0581, 0.8486], ["O", "1a", 0.3147, 0.6814, 0.6224], ["O", "1a", 0.3384, 0.6364, 0.3232], ["O", "1a", 0.3533, 0.3865, 0.2231], ["O", "1a", 0.3806, 0.078, 0.5219], ["O", "1a", 0.3809, 0.3182, 0.6235], ["O", "1a", 0.3842, 0.0354, 0.2259], ["O", "1a", 0.4843, 0.6415, 0.9993], ["O", "1a", 0.6065, 0.9695, 0.6839], ["O", "1a", 0.6347, 0.7011, 0.3222], ["O", "1a", 0.6384, 0.8771, 0.9991], ["O", "1a", 0.6767, 0.3843, 0.6233], ["O", "1a", 0.6992, 0.341, 0.3235], ["O", "1a", 0.7333, 0.9859, 0.1571], ["O", "1a", 0.7399, 0.6074, 0.6863], ["O", "1a", 0.8491, 0.2487, 0.8443], ["O", "1a", 0.8702, 0.4902, 0.0003], ["O", "1a", 0.9656, 0.7421, 0.6889], ["O", "1a", 0.9798, 0.129, 0.1506]]}}, "structure": {"cell": {"a": 8.339, "c": 22.813}, "sites": [["Ti", "3a", 0, 0, 0.0012], ["Sb", "3a", 0, 0, 0.2055], ["Sb", "3a", 0, 0, 0.5085], ["Sb", "3a", 0, 0, 0.7164], ["P", "9b", 0.0073, 0.2916, 0.1084], ["P", "9b", 0.0007, 0.7107, 0.607], ["O", "9b", -0.0446, 0.1735, 0.7713], ["O", "9b", 0.0162, 0.2001, 0.052], ["O", "9b", 0.0732, 0.8563, 0.2543], ["O", "9b", 0.0838, 0.8623, 0.5584], ["O", "9b", 0.1887, 0.4448, 0.8246], ["O", "9b", 0.1529, 0.7053, 0.3299], ["O", "9b", 0.1396, 0.6471, 0.6172], ["O", "9b", 0.2067, 0.4445, 0.1255]], "relaxed_in": "r²SCAN+U (U = 1.4 eV on Ti)", "before_relaxation": {"source": "a calculated one from the Materials Project", "space_group": "R3", "cell": {"a": 8.719, "c": 22.224}, "sites": [["Ti", "3a", 0, 0, 0], ["Sb", "3a", 0, 0, 0.2149], ["Sb", "3a", 0, 0, 0.502], ["Sb", "3a", 0, 0, 0.7163], ["P", "9b", 0.0014, 0.2867, 0.1078], ["P", "9b", 0.0016, 0.7114, 0.6093], ["O", "9b", 0.0245, 0.1938, 0.7711], ["O", "9b", 0.0252, 0.1961, 0.0531], ["O", "9b", 0.0279, 0.8335, 0.2706], ["O", "9b", 0.0329, 0.8258, 0.5517], ["O", "9b", 0.1529, 0.4559, 0.8337], ["O", "9b", 0.1599, 0.7008, 0.3324], ["O", "9b", 0.1666, 0.6944, 0.6172], ["O", "9b", 0.1703, 0.4734, 0.1136]]}}, "notes_on_the_results": {"notes": ["A second start reached a lower form with another magnetic state, so the kind of order isn't decided.", "The crystal's relaxation moved far from the starting structure.", "Through its 6 O, Ti shares corners with 6 P. Through its 6 O, each Sb shares corners with 6 P. Through its 4 O, each P shares corners with 1 Ti and 3 Sb.", "Started from a learned potential's guess instead, DFT relaxes the crystal into another form, with space group R3 and 13.22 Å³ per atom, which is 4 meV per atom lower. That form is ferromagnetic, with moments of up to 0.70 μB within atomic spheres.", "That form is given in the lower symmetry that it has within 0.03 Å.", "Neighbours in that form: Ti has 6 O at 1.98 to 2.04 Å [TiO₆ octahedron, angles 83 to 97°]. Sb1, Sb2 and Sb3 have 6 O at 1.95 to 1.97 Å [SbO₆ octahedron, angles 84 to 102°]. P1, P2, P3, P4, P5 and P6 have 4 O at 1.48 to 1.56 Å. O1, O2, O4, O7, O8, O9, O10, O11, O12, O13, O14, O15, O16, O17, O18, O20, O22 and O23 have 1 P at 1.54 to 1.56 Å and 1 Sb at 1.95 to 1.97 Å (P–O–Sb 134 to 154°). O3, O5, O6, O19, O21 and O24 have 1 P at 1.48 to 1.49 Å and 1 Ti at 1.98 to 2.04 Å (P–O–Ti 138 to 155°).", "The other values and the later notes are of the crystal, and not of that form.", "Occupations of the d shells' natural orbitals, out of 1 for each spin, with U = 1.4 eV on Ti: Ti, 0.26 × 2, 0.17, 0.16 × 2 in both spins.", "Where a spin is spread over several atoms, as here, the gap in r²SCAN+U was mostly from a tenth to nearly all of HSE06's in our tests."]}, "run_times": {"relaxation_and_ground_state": ["The learned potential PET-MAD, first guess at the structure, which DFT may not use (34 atoms): 22 s on 4 vCPUs (AMD EPYC).", "r²SCAN+U single point (34 atoms, 25 k-points, spin-polarised): 45 s on 16 vCPUs (AMD EPYC).", "r²SCAN+U search for the lowest filling of the orbitals, 3 runs (34 atoms, spin-polarised, light settings): from 3.7 min to 7.0 min (both of those: 8 k-points) on 4 vCPUs (AMD EPYC), summing to 15 min.", "r²SCAN+U single point, 34 runs: from 6 s (34 atoms, 50 k-points, light settings) to 3.7 min (34 atoms, 192 k-points, spin-polarised) on 16 vCPUs, summing to 24 min.", "r²SCAN+U single point (34 atoms, 3×3×3 k-mesh, light settings): 14 s on 4 vCPUs (AMD EPYC).", "r²SCAN+U relaxation, 10 runs (34 atoms): from 24 s (98 k-points, 3 steps) to 8.2 min (98 k-points, spin-polarised, 12 steps) on 16 vCPUs (AMD EPYC), summing to 26 min.", "r²SCAN+U single point with band energies, 3 runs (68 atoms, spin-polarised): from 57 s (18 k-points, bands at 13 k-points) to 7.6 min (54 k-points, bands at 121 k-points) on 16 vCPUs (AMD EPYC), summing to 12 min.", "r²SCAN+U+SOC single point with band energies (68 atoms, 18 k-points, bands at 13 k-points): 2.5 min on 16 vCPUs (AMD EPYC).", "Together these used 19 vCPU-hours."]}}